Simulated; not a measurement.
{"formula": "Cs2Ca2US6", "space_group": "C2/m", "property": "electric field gradients and quadrupole couplings", "method": {"name": "r²SCAN+rVV10", "program": "dft", "known_error": "In our tests on 74 crystals, 83 quadrupole couplings of various elements lay typically 10% from the measured ones, and within 25% four times in five, though small ones can be far off."}, "notes": ["The gradients are for atoms at rest. Vzz is the tensor's principal value of largest size. A coupling is the size of eQVzz/h, for the isotope's tabulated quadrupole moment Q (Stone, IAEA, INDC(NDS)-0833, 2021). A site's number counts its element's sites in the structure's order. The gradients are calculated with harder PAW data than usual, which can change the gradients at elements other than U by about a tenth.", "Spin–orbit coupling is left out, which can move the gradients at and beside U. In our tests it moved some heavy elements' by next to nothing, and Bi's in Bi₂Se₃ by over half.", "The remaining notes are on the crystal's structure and ground state.", "The gap in r²SCAN+rVV10 is typically 20 to 30% too narrow, by our tests.", "With spin–orbit coupling a gap in r²SCAN+rVV10 is usually too narrow, so it needn't be nearer the real one than the gap without."], "values": {"sites": {"Cs": {"Vzz_1e21_V_per_m2": -12.9, "asymmetry": 0.22, "isotope": "133Cs", "quadrupole_coupling_size_MHz": 1.07, "highest_NQR_line_MHz": 0.228}, "Ca": {"Vzz_1e21_V_per_m2": 1.06, "asymmetry": 0.11, "isotope": "43Ca", "quadrupole_coupling_size_MHz": 1.04, "highest_NQR_line_MHz": 0.223}, "U": {"Vzz_1e21_V_per_m2": 6.93, "asymmetry": 0.07, "Vzz_axis": "at 55° to its shortest bond (to S)"}, "S1": {"Vzz_1e21_V_per_m2": 1.04, "asymmetry": 0.12, "isotope": "33S", "quadrupole_coupling_size_MHz": 1.75, "highest_NQR_line_MHz": 0.877}, "S2": {"Vzz_1e21_V_per_m2": 0.96, "asymmetry": 0.2, "isotope": "33S", "quadrupole_coupling_size_MHz": 1.61, "highest_NQR_line_MHz": 0.812}}}, "structure": {"cell": {"a": 6.991, "b": 12.008, "c": 8.471, "beta": 107.08}, "sites": [["Cs", "4g", 0, 0.1742, 0], ["Ca", "4h", 0, 0.3339, 0.5], ["U", "2c", 0, 0, 0.5], ["S", "4i", 0.2394, 0, 0.3215], ["S", "8j", 0.2159, 0.1523, 0.6796]], "relaxed_in": "r²SCAN+rVV10", "starting_structure": "a calculated one from the Alexandria database"}, "ground_state": {"method": "r²SCAN+rVV10", "program": "dft", "energy_above_hull_meV_per_atom": 35, "magnetic_order": "none"}, "run_times": {"this_property": ["r²SCAN+rVV10 single point with electric field gradients (11 atoms, 108 k-points, 800 eV cutoff): 79 s on 16 vCPUs (Intel Xeon)."]}}